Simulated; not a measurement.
{"title": "AlCl₃(g) + H* → AlCl₂* + HCl(g), at a surface N atom on H-covered InN(000-1)", "sort": "exchange with a surface group", "process": "epitaxy on InN from the vapour, or its doping, pretreatment or contamination", "equation": "AlCl₃(g) + H* → AlCl₂* + HCl(g)", "surface": "H-covered InN(000-1): the face that ends in N. Three top atoms in four bear H. The site is a surface N atom. In the equation, * marks a group on the surface.", "molecules": ["aluminium trichloride"], "series": [{"series": "exchange with a surface group, as the crystal changes (reaction: AlCl₃(g) + H* → AlCl₂* + HCl(g); face: (000-1); cover of the other sites: H; at a surface N atom, with one top atom in four uncovered)", "what_changes": "the crystal", "here": "InN"}, {"series": "exchange with a surface group, as the reaction changes (crystal: InN; face: (000-1); cover of the other sites: H; at a surface N atom, with one top atom in four uncovered)", "what_changes": "the reaction", "here": "AlCl₃(g) + H* → AlCl₂* + HCl(g)"}, {"series": "exchange with a surface group, as the face changes (reaction: AlCl₃(g) + H* → AlCl₂* + HCl(g); crystal: InN; cover of the other sites: H)", "what_changes": "the face", "here": "(000-1), at a surface N atom, with one top atom in four uncovered"}], "method": {"slab": "The slab has 8 atomic layers, and was built at the bulk's r²SCAN+rVV10 lattice constants. Its lowest two layers are held, as is the underside's ending of H on three dangling bonds in four and NH₃ on the fourth. The top's reconstruction and cover were chosen, and weren't tested against others. For this record DFT relaxed all but the 45 held atoms of the slab's 126 (In₄₈N₅₁H₂₇), in a periodic cell of 12.25 by 12.25 Å at 120° (1.30 nm²) that is 27.5 Å high.", "dft": "Plane-wave PAW DFT in our DFT code, with a cutoff of 510 eV (around which the plane waves fade out), a 2×2 mesh of k-points shifted from Γ by 0.5 and 0.5 of a step, Gaussian smearing of 0.02 eV and a dipole correction. Each gas is one molecule in a box, at the same cutoff. Structures were converged on r²SCAN+rVV10's own forces, to 0.03 eV/Å unless a doubt says otherwise, by our optimiser, in which a learned potential only chooses the next point. Each energy is then a single point with a search for lower electronic states, magnetic ones included. The values in HSE06-D3(BJ), rev-vdW-DF2, RPBE and ωB97M-V are such single points on r²SCAN+rVV10's structures, and not those methods' own minima or saddles. RPBE has no dispersion term, so can put a state that dispersion binds, as it does a large adsorbed molecule, far too high.", "search": "Paths were searched with the potential PET-MAD (PET-MAD-S 1.6, learned from r²SCAN without spin), with D3(BJ) added. From 1 choice of reacting atoms it relaxed 285 poses with the bonds half made, tried to climb from 3 of them to saddles, and drove the bonds from 30 other starts, and found 11 paths, repeats included. 4 of the lowest paths were then tried in DFT. The record gives one that runs downhill from the gas if there is one, and otherwise the lowest, preferring those without side reactions. Each saddle has a negative curvature in DFT, and was followed down on both sides. A lower path, or another reaction altogether, may exist. Any barrier between the gas and the path's start wasn't searched for in DFT.", "zero_point_terms": "They are harmonic, from the vibrations of 9 atoms at and around the reacting bonds, with all the others held. Each is for r²SCAN+rVV10's own states, and needn't suit a method whose value is between others.", "warnings": "The optimiser's points go through the program's interface for dynamics, which can warn of a trajectory's energy whenever the search jumps to an unrelated structure. A real change of electronic state at a given structure shows against its single point, and is then listed as a doubt."}, "known_errors": ["This sort of step hasn't been checked against measurements. Where 17 of our saddles' energies from the gas were set against experiments, mostly for small molecules on silicon and metals, r²SCAN+rVV10 was off by 0.38 eV on average (70% of their mean size), and too low in 16. On the same structures the error was 0.30 eV (55%) in rev-vdW-DF2, 0.28 eV (51%) in RPBE.", "In 94 random steps of this kind, a second search with two to four times the tries found a path more than 0.1 eV lower, or one with no barrier, in 6, where barriers averaged 1.0 eV. Six slower ones hadn't ended, and neither search can find a mechanism that wasn't among its routes.", "On our structures, mostly of non-metals, VASP's single points repeated 133 of r²SCAN+rVV10's barriers to 0.008 eV on average (1% of their mean size), and 159 reaction energies to 0.012 eV (1%). A finer k-mesh moved such values by under 0.01 eV on average (under 1%), and by 0.17 eV at most.", "Energies are electronic ones, extrapolated to no smearing, with no zero-point, thermal or entropy terms and no spin–orbit coupling. They hold for this slab and coverage, and the slab's size wasn't varied for this case."], "reacting_bonds": {"site_and_mechanism": "the molecule's Cl atom bonds to the surface group's H atom, and the rest of the molecule stays on the surface", "bonds_to_form": ["Cl128–H125"], "bonds_to_break": ["N6–H125"], "pairs_that_the_search_drew_together": ["Al127–N6"], "bonds_free_to_break_or_stay": ["Al127–Cl128"]}, "outcome": "Two saddles were found on the path. The path's largest rise is from the path's start to the products apart.", "values": [{"quantity": "barrier", "definition": "The energy of saddle 2 less that of the path's start. It's the path's largest rise from a minimum to a later saddle.", "eV": {"r²SCAN+rVV10": 3.0, "HSE06-D3(BJ)": 3.11, "rev-vdW-DF2": 2.75, "RPBE": 2.63}, "agreement": "The slab's 3 methods with dispersion span 0.36 eV, or 12% of r²SCAN+rVV10's value.", "zero_point_term_to_add_eV": {"r²SCAN+rVV10": -0.14}}, {"quantity": "saddle's energy from the gas", "definition": "The energy of saddle 2 less that of the reactants apart. It's negative where the saddle lies below the gas's level.", "eV": {"r²SCAN+rVV10": -0.79, "HSE06-D3(BJ)": -1.0, "rev-vdW-DF2": -0.67, "RPBE": 0.23}, "agreement": "The slab's 3 methods with dispersion agree on the sign, and span 0.33 eV, or 42% of r²SCAN+rVV10's value. RPBE, without dispersion, has the opposite sign to r²SCAN+rVV10.", "zero_point_term_to_add_eV": {"r²SCAN+rVV10": -0.1}}, {"quantity": "reverse barrier, out of an earlier well", "definition": "The energy of saddle 1 less that of intermediate 1. It's the largest such rise on the way back from the path's end. Intermediate 1 comes before the step's own change is complete, and from the path's end back to it the largest rise is only 0.13 eV in r²SCAN+rVV10.", "eV": {"r²SCAN+rVV10": 0.59, "HSE06-D3(BJ)": 0.63, "rev-vdW-DF2": 0.52, "RPBE": 0.36}, "agreement": "The slab's 3 methods with dispersion span 0.11 eV, or 19% of r²SCAN+rVV10's value.", "zero_point_term_to_add_eV": {"r²SCAN+rVV10": -0.04}}, {"quantity": "largest rise", "definition": "Each method's own largest rise from one state to a later one, between the reactants and the products, among the states that it calculated. In r²SCAN+rVV10 it's from the path's start to the products apart.", "eV": {"r²SCAN+rVV10": 3.28, "HSE06-D3(BJ)": 3.41, "rev-vdW-DF2": 2.96, "RPBE": 2.63}, "agreement": "The slab's 3 methods with dispersion span 0.45 eV, or 14% of r²SCAN+rVV10's value.", "zero_point_term_to_add_eV": {"r²SCAN+rVV10": -0.17}}, {"quantity": "adsorption energy", "definition": "The energy of the path's start less that of the reactants apart. It's negative where the gas binds, before it reacts. Only places near the reacting sites were searched.", "eV": {"r²SCAN+rVV10": -3.79, "HSE06-D3(BJ)": -4.1, "rev-vdW-DF2": -3.42, "RPBE": -2.4}, "agreement": "The slab's 3 methods with dispersion agree on the sign, and span 0.68 eV, or 18% of r²SCAN+rVV10's value. RPBE, without dispersion, has the same sign as r²SCAN+rVV10.", "zero_point_term_to_add_eV": {"r²SCAN+rVV10": 0.04}}, {"quantity": "reaction energy", "definition": "The energy of the products apart less that of the reactants apart. It's negative where the step releases energy. The surface after was relaxed from this path's end, and may not be in its lowest form.", "eV": {"r²SCAN+rVV10": -0.51, "HSE06-D3(BJ)": -0.7, "rev-vdW-DF2": -0.46, "RPBE": 0.11}, "agreement": "The slab's 3 methods with dispersion agree on the sign, and span 0.24 eV, or 47% of r²SCAN+rVV10's value. RPBE, without dispersion, has the opposite sign to r²SCAN+rVV10.", "zero_point_term_to_add_eV": {"r²SCAN+rVV10": -0.13}}, {"quantity": "reaction energy before anything leaves", "definition": "The energy of the path's end less that of the reactants apart.", "eV": {"r²SCAN+rVV10": -0.92, "HSE06-D3(BJ)": -1.13, "rev-vdW-DF2": -0.82, "RPBE": 0.07}, "agreement": "The slab's 3 methods with dispersion agree on the sign, and span 0.31 eV, or 34% of r²SCAN+rVV10's value. RPBE, without dispersion, has the opposite sign to r²SCAN+rVV10.", "zero_point_term_to_add_eV": {"r²SCAN+rVV10": -0.08}}, {"quantity": "desorption energy of what leaves", "definition": "The energy of the products apart less that of the path's end. It includes the surface's relaxation afterwards, and no barrier to it was searched for.", "eV": {"r²SCAN+rVV10": 0.41, "HSE06-D3(BJ)": 0.43, "rev-vdW-DF2": 0.36, "RPBE": 0.04}, "agreement": "The slab's 3 methods with dispersion agree on the sign, and span 0.07 eV, or 17% of r²SCAN+rVV10's value. RPBE, without dispersion, has the same sign as r²SCAN+rVV10.", "zero_point_term_to_add_eV": {"r²SCAN+rVV10": -0.04}}], "rate_constants": {"about": "log₁₀ of rates in s⁻¹ over one saddle at one site, by harmonic transition-state theory. Each takes its method's energies, and r²SCAN+rVV10's quantum vibrations of the atoms that the zero-point terms cover, with those under 50 cm⁻¹ raised to that. The spread is that of the methods with dispersion. It isn't the whole error, since tunnelling, other paths, anharmonic motion and the other atoms' entropy are left out. None is given where a barrier is too low for the theory, or from a molecule that the method binds by under 3kT. They haven't been checked against measurements, and aren't rates of growth or etching.", "tables": [{"of": "From the path's start over saddle 2. The molecule can desorb instead, so this doesn't rank gases by how readily they react. The products lie above this saddle, so the whole step can be far slower.", "rates": [{"celsius": 400, "log10_per_second": {"r²SCAN+rVV10": -7.7, "HSE06-D3(BJ)": -8.4, "rev-vdW-DF2": -5.7, "RPBE": -4.9}, "spread_in_decades": 2.7}, {"celsius": 550, "log10_per_second": {"r²SCAN+rVV10": -3.7, "HSE06-D3(BJ)": -4.3, "rev-vdW-DF2": -2.1, "RPBE": -1.4}, "spread_in_decades": 2.2}, {"celsius": 700, "log10_per_second": {"r²SCAN+rVV10": -0.9, "HSE06-D3(BJ)": -1.4, "rev-vdW-DF2": 0.4, "RPBE": 1.1}, "spread_in_decades": 1.8}]}, {"of": "Backwards from intermediate 1 over saddle 1.", "rates": [{"celsius": 400, "log10_per_second": {"r²SCAN+rVV10": 9.1, "HSE06-D3(BJ)": 8.8, "rev-vdW-DF2": 9.6, "RPBE": 10.8}, "spread_in_decades": 0.8}, {"celsius": 550, "log10_per_second": {"r²SCAN+rVV10": 9.8, "HSE06-D3(BJ)": 9.6, "rev-vdW-DF2": 10.3, "RPBE": null}, "spread_in_decades": 0.7}, {"celsius": 700, "log10_per_second": {"r²SCAN+rVV10": 10.4, "HSE06-D3(BJ)": 10.2, "rev-vdW-DF2": 10.8, "RPBE": null}, "spread_in_decades": 0.6}]}]}, "notes": ["Where two minima follow each other on the path, the saddle between them wasn't located. They can differ in conformation or in bonding.", "The first search's path had its top at -0.03 eV from the reactants apart in r²SCAN+rVV10, and a saddle at which none of the step's bonds was clearly changing. So the search was repeated from another seed. This record gives the second path. The first's last energy is -0.51 eV."], "states": {"about": "All of these are r²SCAN+rVV10's, unless a key names another method. An atom's number is its place in the cell, and a bonded neighbour is any atom within about 1.3 times the sum of the covalent radii, which at a saddle can be a mere contact. Energies count from the surface before the step, with any arriving gas far away. An imaginary wavenumber is from DFT's curvature along a direction that the optimiser's model gave, so its size is a lower limit. Stiff vibrations are the harmonic ones above 1300 cm⁻¹, of the atoms around the reacting bonds alone. A slab's gap and edges are those of the whole thin slab at its k-points, surface states and underside included, so they aren't the material's own. Those points omit Γ, so they can overstate even the slab's gap, and serve only to compare states. Where a molecule has no bound empty level, its LUMO is a state of its box. The dipole is the whole cell's, and is positive where its positive end is on top.", "in_order": [{"state": "the surface before the step", "is": "a minimum", "lengths_Å": {"N6–H125": 1.02}, "stiff_vibrations_per_cm": [3434], "bonded_neighbours_Å": {"N6": "H125 1.02, In17 2.16, In16 2.17, In20 2.17", "H125": "N6 1.02"}, "bader_charges_e": {"N6": -1.41, "H125": 0.34}, "gap_eV": {"r²SCAN+rVV10": 1.37, "HSE06-D3(BJ)": 1.98}, "band_edges_from_the_vacuum_eV": {"r²SCAN+rVV10": {"highest_filled": -4.44, "lowest_empty": -3.08}, "HSE06-D3(BJ)": {"highest_filled": -4.82, "lowest_empty": -2.84}}, "dipole_e_Å": 0.2}, {"state": "the arriving gas", "is": "a molecule of AlCl₃", "lengths_Å": {"Al127–Cl128": 2.07}, "bonded_neighbours_Å": {"Al127": "Cl129 2.07, Cl130 2.07, Cl128 2.07", "Cl128": "Al127 2.07"}, "bader_charges_e": {"Al127": 2.44, "Cl128": -0.81}, "homo_lumo_gap_eV": {"r²SCAN+rVV10": 6.51, "HSE06-D3(BJ)": 7.14}}, {"state": "the path's start", "is": "a minimum", "energy_eV": -3.79, "lengths_Å": {"Cl128–H125": 2.7, "N6–H125": 1.02, "Al127–N6": 4.06, "Al127–Cl128": 2.16}, "stiff_vibrations_per_cm": [3423], "bonded_neighbours_Å": {"N6": "H125 1.02, In17 2.15, In16 2.15, In20 2.17", "H125": "N6 1.02", "Al127": "N1 1.85, Cl128 2.16, Cl130 2.17, Cl129 2.17", "Cl128": "Al127 2.16"}, "bader_charges_e": {"N6": -1.43, "H125": 0.37, "Al127": 2.48, "Cl128": -0.84, "sum over the atoms from the gas": -0.04}, "gap_eV": {"r²SCAN+rVV10": 1.32, "HSE06-D3(BJ)": 1.98}, "dipole_e_Å": -0.82, "other_bonds_since_the_reactants": "N1–Al127 formed"}, {"state": "saddle 1", "is": "a saddle", "energy_eV": -1.18, "lengths_Å": {"Cl128–H125": 2.14, "N6–H125": 1.04, "Al127–N6": 2.7, "Al127–Cl128": 4.32}, "angles_deg": {"N6–H125–Cl128": 147, "Al127–Cl128–H125": 29}, "imaginary_wavenumber_per_cm": 191, "stiff_vibrations_per_cm": [3125], "bonded_neighbours_Å": {"N6": "H125 1.04, In16 2.14, In17 2.15, In20 2.39", "H125": "N6 1.04", "Al127": "N1 1.80, Cl130 2.11, Cl129 2.11", "Cl128": "In20 2.66"}, "bader_charges_e": {"N6": -1.55, "H125": 0.43, "Al127": 2.43, "Cl128": -0.74}, "gap_eV": {"r²SCAN+rVV10": 0.97, "HSE06-D3(BJ)": 1.63}, "dipole_e_Å": -0.88, "other_bonds_since_the_reactants": "N1–Al127 and In20–Cl128 formed"}, {"state": "intermediate 1", "is": "a minimum", "energy_eV": -1.77, "lengths_Å": {"Cl128–H125": 2.11, "N6–H125": 1.03, "Al127–N6": 1.93, "Al127–Cl128": 4.38}, "stiff_vibrations_per_cm": [3259], "bonded_neighbours_Å": {"N6": "H125 1.03, Al127 1.93, In16 2.18, In17 2.18", "H125": "N6 1.03", "Al127": "N1 1.86, N6 1.93, Cl130 2.15, Cl129 2.15", "Cl128": "In20 2.52"}, "bader_charges_e": {"N6": -1.67, "H125": 0.42, "Al127": 2.48, "Cl128": -0.69}, "gap_eV": {"r²SCAN+rVV10": 1.25, "HSE06-D3(BJ)": 1.92}, "dipole_e_Å": -0.87, "other_bonds_since_the_reactants": "N1–Al127, N10–In46 and In20–Cl128 formed, and N6–In20 parted"}, {"state": "intermediate 2", "is": "a minimum", "energy_eV": -1.72, "lengths_Å": {"Cl128–H125": 2.05, "N6–H125": 1.03, "Al127–N6": 1.93, "Al127–Cl128": 4.21}, "other_bonds_since_the_reactants": "N1–Al127 and In20–Cl128 formed, and N6–In20 parted"}, {"state": "saddle 2", "is": "a saddle", "energy_eV": -0.79, "lengths_Å": {"Cl128–H125": 1.3, "N6–H125": 2.37, "Al127–N6": 1.96, "Al127–Cl128": 4.07}, "angles_deg": {"N6–H125–Cl128": 153, "Al127–Cl128–H125": 11}, "imaginary_wavenumber_per_cm": 131, "stiff_vibrations_per_cm": [2735], "bonded_neighbours_Å": {"N6": "Al127 1.96, In17 2.18, In16 2.19, In20 2.28", "H125": "Cl128 1.30", "Al127": "N1 1.92, N6 1.96, Cl129 2.16, Cl130 2.17", "Cl128": "H125 1.30"}, "bader_charges_e": {"N6": -1.76, "H125": 0.32, "Al127": 2.47, "Cl128": -0.35}, "gap_eV": {"r²SCAN+rVV10": 1.19, "HSE06-D3(BJ)": 1.85}, "dipole_e_Å": -0.81, "other_bonds_since_the_reactants": "N1–Al127 formed"}, {"state": "the path's end", "is": "a minimum", "energy_eV": -0.92, "lengths_Å": {"Cl128–H125": 1.31, "N6–H125": 3.3, "Al127–N6": 1.93, "Al127–Cl128": 4.08}, "stiff_vibrations_per_cm": [2572], "bonded_neighbours_Å": {"N6": "Al127 1.93, In17 2.17, In16 2.18, In20 2.24", "H125": "Cl128 1.31", "Al127": "N1 1.93, N6 1.93, Cl129 2.15, Cl130 2.20", "Cl128": "H125 1.31"}, "bader_charges_e": {"N6": -1.76, "H125": 0.35, "Al127": 2.47, "Cl128": -0.39}, "gap_eV": {"r²SCAN+rVV10": 1.22, "HSE06-D3(BJ)": 1.88}, "dipole_e_Å": -0.72, "other_bonds_since_the_reactants": "N1–Al127 formed"}, {"state": "the surface after the step", "is": "a minimum", "lengths_Å": {"Al127–N6": 1.94}, "bonded_neighbours_Å": {"N6": "Al127 1.94, In17 2.17, In16 2.18, In20 2.24", "Al127": "N6 1.94, N1 1.94, Cl129 2.16, Cl130 2.17"}, "bader_charges_e": {"N6": -1.76, "Al127": 2.47}, "gap_eV": {"r²SCAN+rVV10": 1.26, "HSE06-D3(BJ)": 1.92}, "band_edges_from_the_vacuum_eV": {"r²SCAN+rVV10": {"highest_filled": -5.58, "lowest_empty": -4.32}, "HSE06-D3(BJ)": {"highest_filled": -6.04, "lowest_empty": -4.12}}, "dipole_e_Å": -0.7, "other_bonds_since_the_reactants": "N1–Al127 formed"}, {"state": "the leaving gas", "is": "a molecule of HCl", "lengths_Å": {"Cl128–H125": 1.28}, "stiff_vibrations_per_cm": [2973], "bonded_neighbours_Å": {"H125": "Cl128 1.28", "Cl128": "H125 1.28"}, "bader_charges_e": {"H125": 0.29, "Cl128": -0.29}, "homo_lumo_gap_eV": {"r²SCAN+rVV10": 7.77, "HSE06-D3(BJ)": 8.29}}]}, "structures": {"about": "Positions in Å of the reacting groups and the atoms that hold them, with the vacuum along +z. The slab is periodic in its plane, so two bonded atoms may be printed a cell apart. The minima and saddles are r²SCAN+rVV10's.", "the path's start": "N1 4.08 0.00 17.79; N6 4.08 3.54 17.65; In16 5.10 1.75 17.03; In17 2.03 3.56 17.00; In20 5.07 5.37 17.05; H125 4.09 3.50 18.67; Al127 4.07 0.00 19.64; Cl128 5.14 1.72 20.41; Cl129 2.04 0.06 20.39; Cl130 5.02 -1.79 20.41", "saddle 1": "N1 4.07 0.10 17.72; N6 4.00 3.22 17.85; In16 5.21 1.78 16.83; In17 2.03 3.54 17.04; In20 5.06 5.31 17.38; H125 4.19 3.56 18.81; Al127 3.98 0.95 19.31; Cl128 5.12 5.05 20.02; Cl129 2.24 0.86 20.49; Cl130 5.71 1.11 20.50", "saddle 2": "N1 4.07 0.27 17.77; N6 4.10 3.24 17.92; In16 5.21 1.82 16.68; In17 2.11 3.52 17.05; In20 5.00 5.21 17.23; H125 4.80 4.22 19.96; Al127 4.00 1.67 19.08; Cl128 5.19 5.21 20.68; Cl129 2.33 1.66 20.45; Cl130 5.73 1.56 20.39", "the path's end": "N1 4.09 0.29 17.81; N6 4.08 3.24 17.84; In16 5.21 1.81 16.66; In17 2.09 3.52 17.02; In20 5.00 5.20 17.27; H125 5.57 3.89 20.72; Al127 3.98 1.75 19.06; Cl128 5.42 5.19 20.71; Cl129 2.34 1.70 20.45; Cl130 5.72 1.73 20.41"}, "run_times": ["relaxations with the learned potential PET-MAD and D3(BJ) (126 atoms): 24 s on 8 vCPUs (Intel Xeon).", "search for the step's paths with the learned potential PET-MAD and D3(BJ), 2 runs (130 atoms): 2,815 to 6,236 s each on 16 vCPUs (AMD EPYC, Intel Xeon).", "r²SCAN+rVV10 relaxation in our DFT code, with the learned potential PET-MAD choosing the steps, 7 runs (126 to 130 atoms): 76 to 285 s each on 16 vCPUs (AMD EPYC, Intel Xeon).", "r²SCAN+rVV10 single point in our DFT code, with a search for lower electronic states, 16 runs (126 to 130 atoms): 108 to 444 s each on 16 vCPUs (AMD EPYC, AMD EPYC 9755, Intel Xeon, Intel Xeon 6975P-C).", "r²SCAN+rVV10 relaxation of a molecule in our DFT code, with the learned potential PET-MAD choosing the steps, 3 runs (2 to 4 atoms): 12 to 46 s each on 8 vCPUs (AMD EPYC, Intel Xeon).", "r²SCAN+rVV10 single point of a molecule in our DFT code, with a search for lower electronic states, 3 runs (2 to 4 atoms): 12 to 18 s each on 8 vCPUs (AMD EPYC, AMD EPYC 9755).", "r²SCAN+rVV10 search for saddles and their ends in our DFT code, with the learned potential PET-MAD choosing the steps, 4 runs (130 atoms): 1,103 to 1,729 s each on 16 vCPUs (AMD EPYC).", "rev-vdW-DF2 single point of a molecule in our DFT code, with a search for lower electronic states, 3 runs (2 to 4 atoms): 14 to 22 s each on 8 vCPUs (AMD EPYC, AMD EPYC 9755).", "RPBE single point of a molecule in our DFT code, with a search for lower electronic states, 3 runs (2 to 4 atoms): 5 to 7 s each on 8 vCPUs (AMD EPYC, AMD EPYC 9755).", "HSE06-D3(BJ) single point of a molecule in our DFT code, with a search for lower electronic states, 3 runs (2 to 4 atoms): 11 to 22 s each on 8 vCPUs (AMD EPYC).", "ωB97M-V single point of a molecule in our DFT code, with a search for lower electronic states, 2 runs (2 to 4 atoms): 41 to 46 s each on 8 vCPUs (AMD EPYC).", "rev-vdW-DF2 single point in our DFT code, with a search for lower electronic states, 2 runs (126 to 130 atoms): 90 to 231 s each on 16 vCPUs (AMD EPYC, Intel Xeon).", "RPBE single point in our DFT code, with a search for lower electronic states, 2 runs (126 to 130 atoms): 94 to 159 s each on 16 vCPUs (AMD EPYC, AMD EPYC 9755).", "HSE06-D3(BJ) single point in our DFT code, with a search for lower electronic states, 2 runs (126 to 130 atoms): 31 to 34 s each on one H100.", "ωB97M-V single point in our DFT code, with a search for lower electronic states, 2 runs (126 to 130 atoms): 74 to 79 s each on one H100.", "rev-vdW-DF2 single points on 4 structures in our DFT code, with a search for lower electronic states (130 atoms): 1,035 s on 16 vCPUs (Intel Xeon 6975P-C).", "RPBE single points on 4 structures in our DFT code, with a search for lower electronic states (130 atoms): 367 s on 16 vCPUs (AMD EPYC).", "HSE06-D3(BJ) single points on 4 structures in our DFT code, with a search for lower electronic states (130 atoms): 111 s on one H100.", "ωB97M-V single points on 4 structures in our DFT code, with a search for lower electronic states (130 atoms): 299 s on one H100.", "r²SCAN+rVV10 force constants by finite differences in our DFT code, 11 runs (126 to 130 atoms): 721 to 2,867 s each on 16 vCPUs (AMD EPYC, AMD EPYC 9755, Intel Xeon).", "r²SCAN+rVV10 force constants by finite differences in our DFT code, 3 runs (2 to 4 atoms): 22 to 72 s each on 8 vCPUs (AMD EPYC, AMD EPYC 9755).", "rev-vdW-DF2 single points on 5 structures in our DFT code, with a search for lower electronic states (130 atoms): 773 s on 16 vCPUs (AMD EPYC).", "RPBE single points on 5 structures in our DFT code, with a search for lower electronic states (130 atoms): 824 s on 16 vCPUs (Intel Xeon 6975P-C).", "HSE06-D3(BJ) single points on 5 structures in our DFT code, with a search for lower electronic states (130 atoms): 143 s on one H100."]}